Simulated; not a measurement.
{"formula": "MnI2", "space_group": "P-3m1", "property": "the band gap in LAK, TASK, mTASK or HLE17, semilocal stand-ins for a hybrid", "method": {"name": "a meta-GGA made for gaps, starting from the crystal as relaxed in r²SCAN+U+rVV10 (U = 1.7 eV on Mn)", "program": "VASP 6.6.1", "settings": {"functional": "LAK"}, "run_in": "LAK", "in_general": "Each meta-GGA is self-consistent on the ground state's structure and magnetic order, without spin–orbit coupling. In our tests against measured gaps, mean errors for s–p semiconductors and wide-gap insulators were: TASK +0.1 and −0.5 eV, mTASK +0.4 and +0.5, LAK −0.2 and −2.4, HLE17 −0.3 and −1.7, and r²SCAN −0.6 and −2.5. All were low for oxides with empty d shells, and TASK averaged −0.7 in oxides and fluorides. VASP gives the levels, and our own scripts find the band edges. Any check in GPAW calls Libxc through a wrapper of our own for LAK and HLE17, and makes some of its PAW files afresh."}, "values": {"band_gap_in_LAK_in_eV": 2.32, "excess_of_the_least_direct_gap_over_the_band_gap_in_LAK_in_eV": 0.22}, "structure": {"cell": {"a": 4.144, "c": 6.843}, "sites": [["Mn", "1a", 0, 0, 0], ["I", "2d", "1/3", "2/3", 0.2438]], "relaxed_in": "r²SCAN+U+rVV10 (U = 1.7 eV on Mn)", "starting_structure": "a calculated one from the Materials Project"}, "notes_on_the_results": {"notes": ["Band gap in LAK, by VASP, on the structure and in the magnetic order that r²SCAN+U+rVV10 gave: 2.32 eV, indirect. The least direct gap is 2.55 eV. That is in the zone of the magnetic cell, which is twice as large as the crystal's primitive cell and folds its bands.", "Band gap in r²SCAN+U+rVV10 itself, by our DFT code in the ground state: 2.82 eV, indirect.", "Moments within atomic spheres in LAK: Mn 4.56 μB (r²SCAN+U+rVV10 has 4.63)."]}, "run_times": {"this_calculation": ["VASP, LAK ground state and band-edge search, including its r²SCAN start (6 atoms, 72 k-points, spin-polarised): 5.7 min on 16 vCPUs (AMD EPYC)."]}}